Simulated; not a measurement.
{"formula": "Rb3IO5", "space_group": "Cmcm", "property": "effective masses", "method": {"name": "r²SCAN without spin–orbit coupling or phonons, as the bare bands' conductivity masses, averaged over each edge's carriers at 300 K", "program": "The DFT code and BoltzTraP2 26.3.1", "known_error": "We have no test on bands as narrow as its holes', whose masses depend strongly on the functional, and whose real carriers often hop as small polarons, while in our tests the electrons' masses of 12 semiconductors were 8% off HSE06's."}, "notes": ["A carrier's mass is the harmonic mean over directions.", "The distance to the next band is the least at one k-point, among the states within 0.1 eV of the edge.", "A density-of-states mass gives the effective density of states at 300 K, and can lie under the conductivity mass where a band isn't parabolic.", "The remaining notes are on the crystal's structure and ground state.", "The gap in r²SCAN is typically 20 to 30% too narrow, by our tests."], "values": {"electron_mass_mₑ": 0.63, "electron_masses_by_direction_mₑ": {"along a": 0.59, "along c": 0.64, "along b": 0.65}, "electron_density_of_states_mass_mₑ": 0.61, "effective_density_of_conduction_states_at_300_K_per_cm3": 1.2e+19, "conduction_bottom_at": "Γ", "distance_to_the_next_conduction_band_eV": 0.67, "hole_mass_mₑ": 14, "hole_masses_by_direction_mₑ": {"along c": 7.6, "along a": 22, "along b": 29}, "hole_density_of_states_mass_mₑ": 11, "effective_density_of_valence_states_at_300_K_per_cm3": 8.8e+20, "valence_top_at": "Γ", "distance_to_the_next_valence_band_eV": 0.0}, "structure": {"cell": {"a": 9.316, "b": 8.506, "c": 8.829}, "sites": [["Rb", "4c", 0, 0.1969, 0.25], ["Rb", "8e", 0.2679, 0, 0], ["I", "4c", 0, 0.7367, 0.25], ["O", "4c", 0, 0.5214, 0.25], ["O", "8f", 0, 0.164, 0.5661], ["O", "8g", 0.1999, 0.7407, 0.25]], "relaxed_in": "r²SCAN", "starting_structure": "a calculated one from the Materials Project"}, "ground_state": {"method": "r²SCAN", "program": "dft", "energy_above_hull_meV_per_atom": 0, "magnetic_order": "none"}, "notes_on_the_results": {"notes": ["The remaining notes are on the crystal's structure and ground state.", "The crystal's relaxation began in space group Pnna with 36 atoms in the primitive cell, and ended within 0.03 Å of the higher symmetry of space group Cmcm."]}, "run_times": {"this_property": ["r²SCAN single point with band energies, 5 runs (18 atoms, 32 k-points): from 10 s (bands at 36 k-points) to 24 s (bands at 320 k-points) on 16 vCPUs (AMD EPYC), summing to 85 s.", "BoltzTraP2, band interpolation and Boltzmann transport (18 atoms, 5 bands, 270 irreducible k-points): 5 s on 4 vCPUs (AMD EPYC).", "Together these used 23 vCPU-minutes."]}}